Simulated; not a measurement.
{"formula": "CoPd2F9", "space_group": "C2", "property": "band gap", "method": {"name": "HSE06, without phonons or spin–orbit coupling", "program": "dft", "known_error": "In our tests on 44 magnetic insulators of 3d metals, HSE06 missed the measured gap, mostly an edge of absorption, by 0.7 eV on average, and was usually too wide."}, "notes": ["Those differ slightly, which adds to the error of any difference between the runs, and can by itself fail a check.", "The least direct gap is taken within one spin.", "HSE06's band edges were sought on its k-mesh, at points where the ground state's bands lie at or near their edges, and where its own levels pointed to a narrower gap. So a place that symmetry doesn't fix is usually taken from those bands, and is only rough.", "HSE06 can hold up moments and open a false gap in a compound that is really a metal, as many with one d electron or a mixed valence are.", "Coordinates of k are in the reciprocal axes of the conventional cell.", "The remaining notes are on the crystal's structure and ground state.", "r²SCAN+U can choose the wrong magnetic order, or give one to a crystal that really has none.", "With a U, an order of the d orbitals can distort a crystal far more than it really does."], "caution": "The crystal's structure or ground state is in some doubt; see the notes after the results.", "values": {"band_gap_eV": 0.84, "gap_type": "indirect", "valence_top_at": "near k = (0, 0.42, 0)", "conduction_bottom_at": "zone-boundary point k = (1, 0, −0.5)", "least_direct_gap_eV": 0.88, "least_direct_gap_at": "zone-boundary point k = (1, 0, −0.5)", "sizes_of_the_largest_moments_within_atomic_spheres_μB": {"Co": 2.65, "Pd": 0.34}}, "structure": {"cell": {"a": 8.57, "b": 4.865, "c": 7.201, "beta": 90.03}, "sites": [["Co", "2a", 0, 0, 0], ["Pd", "4c", 0.1722, 0.5047, 0.3358], ["F", "2b", 0, 0.6448, 0.5], ["F", "4c", 0.0253, 0.3266, 0.1736], ["F", "4c", 0.1543, 0.8574, 0.8208], ["F", "4c", 0.1619, 0.823, 0.1774], ["F", "4c", 0.171, 0.1743, 0.4986]], "relaxed_in": "r²SCAN+U (U = 2.3 eV on Co)", "starting_structure": "a calculated one, made by putting other elements into a structure from the Materials Project or the Crystallography Open Database and relaxing it with the learned potential PET-OMat"}, "ground_state": {"method": "r²SCAN+U", "program": "dft", "energy_above_hull_meV_per_atom": 67, "band_gap_eV": 0.12, "magnetic_order": "ferrimagnetic"}, "notes_on_the_results": {"notes": ["Both edges belong to the minority spin.", "The remaining notes are on the crystal's structure and ground state.", "The crystal's relaxation began in space group P321 with 12 atoms in the primitive cell, and didn't keep that symmetry.", "The gap depends on the magnetic order: on the k-points of the final runs in r²SCAN+U, an order with opposed spins at +5.0 meV per Co has a gap about 0.4 eV wider than the given order's."]}, "run_times": {"this_property": ["HSE06 single point with band energies, 2 runs (12 atoms, 64 k-points, spin-polarised): 71 s (bands at 5 k-points) and 76 s (bands at 7 k-points) on 16 vCPUs (AMD EPYC).", "PBEsol+U single point, 5 runs (12 atoms, 18 k-points, spin-polarised): 9 to 12 s each on 4 vCPUs (AMD EPYC), summing to 53 s.", "PBEsol+U search for the lowest filling of the orbitals (12 atoms, 18 k-points, spin-polarised, light settings): 24 s on 4 vCPUs (AMD EPYC).", "PBEsol+U single point (12 atoms, 18 k-points, spin-polarised): 12 s on 4 vCPUs (AMD EPYC).", "HSE06 single point with band energies (12 atoms, 64 k-points, bands at 7 k-points, spin-polarised): 3.5 min on 16 vCPUs (AMD EPYC).", "Together these used 1.7 vCPU-hours."]}}